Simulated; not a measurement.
{"formula": "BaGaAlTe4", "space_group": "P4/nbm", "property": "point defect", "of": {"defect": "Te on Al's site"}, "method": {"name": "r²SCAN+rVV10 supercell at one k-point, searched from several starting structures in PBEsol, corrected for its size, and set against HSE06's band edges", "program": "VASP 6.6.1, with our DFT code for the band edges and the permittivity, and pydefect 0.10.1 for the correction"}, "notes": ["Charges from +3 to −1 were calculated, in a supercell of 56 atoms whose images lie 13.4 Å apart. There, at one mean-value k-point, away from Γ, VASP relaxed 17 defect structures with PBEsol, and then, with r²SCAN+rVV10, the best at each charge that the defect held. A relaxation stops, often at its first step in the second functional, once it is predicted to gain under 4 meV more in the first or 8 meV in the second, and that gain is counted. One that runs out of steps may have up to 50 meV left. The size correction (after Kumagai and Oba) uses a static permittivity of 9.3 to 11.8 by axis.", "The remaining notes are on the crystal's structure and ground state.", "The gap in r²SCAN+rVV10 is typically 20 to 30% too narrow, by our tests.", "With spin–orbit coupling a gap in r²SCAN+rVV10 is usually too narrow, so it needn't be nearer the real one than the gap without."], "caution": "Some of these results are doubtful; see the notes after them.", "values": {"host_band_gap_eV": 1.67, "stable_charges": null, "transition_levels": [{"charges": "+1/0", "above_valence_band_eV": null, "below_conduction_band_eV": null}, {"charges": "0/-1", "above_valence_band_eV": null, "below_conduction_band_eV": null}], "formation_energy_with_fermi_level_at_valence_band_top_eV": {"+3": 1.23, "+1": 0.52, "0": null, "-1": 2.94}, "formation_energy_with_fermi_level_in_mid_gap_eV": null, "growth_for_these_energies": {"favours_the_defect": "most", "chemical_potentials_from_elements_at_0_K_eV": {"Te": 0.0, "Al": -1.55}, "in_equilibrium_with": ["elemental Te", "solid BaGa₂Te₄ (structure by analogy)", "solid BaTe₃ from the Materials Project"]}, "opposite_growth": {"chemical_potentials_from_elements_at_0_K_eV": {"Te": -0.64, "Al": -0.65}, "in_equilibrium_with": ["solid BaAl₂Te₄ from the Materials Project", "solid BaTe from the Materials Project", "solid GaTe from the Materials Project"], "adds_to_formation_energy_eV": 1.54}, "unpaired_electrons": {"+1": 0, "0": 1, "-1": 0}}, "structure": {"origin_choice": 2, "cell": {"a": 8.511, "c": 6.724}, "sites": [["Ba", "2a", 0.25, 0.25, 0], ["Ga", "2c", 0.75, 0.25, 0], ["Al", "2d", 0.75, 0.25, 0.5], ["Te", "8m", 0.0812, 0.9188, 0.2525]], "relaxed_in": "r²SCAN+rVV10", "starting_structure": "a calculated one, made by putting other elements into a structure from the Materials Project or the Crystallography Open Database and relaxing it with the learned potential PET-OMat"}, "ground_state": {"method": "r²SCAN+rVV10", "program": "our DFT code", "energy_above_hull_meV_per_atom": 0, "magnetic_order": "none"}, "notes_on_the_results": {"notes": ["Aligned by the mean electrostatic potential, HSE06's valence-band top lies 0.20 eV below r²SCAN+rVV10's, and its conduction-band bottom 0.17 eV above r²SCAN+rVV10's, whose gap is 1.29 eV with the supercell's settings. These values leave out spin–orbit coupling, which narrows the ground state's gap by 0.25 eV. Unless it is said below, a deep level stays put while those edges move, so its depth changes by that edge's shift.", "The charges' crossing (+1/−1) lies 1.21 eV above the valence-band top.", "At a charge of +1, it has 4 Te at 2.89 Å and 2 Ga at 3.50 Å, where Al had 4 Te at 2.63 Å and 2 Ga at 3.36 Å. At a charge of −1, it has 3 Te at 2.80 to 2.90 Å and 1 Ga at 3.26 Å, where Al had 4 Te at 2.63 Å and 1 Ga at 3.36 Å (of which 1 Te is now 3.65 Å away), and lies 0.8 Å off the site. At a charge of 0 the defect has the localised electron. 33% of its orbital is on one Te, with 26% on another Te nearby. The first Te's 4 bonds to Te, of 2.89 Å, change by between −0.03 and +0.35 Å. The Te moves 0.52 Å relative to those neighbours.", "The following capture's numbers are only for information, and aren't settled, since the energy of one of its two charges isn't. At a charge of 0 the defect can capture a hole from the valence-band top, which frees 0.95 eV. The atoms then move, by 7.7 amu^½ Å in mass-weighted distance, and give 0.48 eV to phonons, so the emission peaks at 0.47 eV. Of that relaxation, 0.07 eV is the correction for the cell's size, mostly for the ions' polarisation beyond it. The motion and its forces are only those within the cell. By the forces that set off that motion, the phonons' mean energy is 12 meV, and so the Huang–Rhys factor is 40. That makes the band 0.18 eV wide at half its height in the cold, and 0.37 eV at 300 K. The two states' parabolas cross 0.12 eV up, which is the classical barrier to capture without light. Any error in HSE06's gap passes into these energies.", "At a charge of 0 the electron is loosely trapped. In our tests such ones came out up to 1.1 eV deeper than in HSE06, so that charge's energy and levels aren't settled. That charge may be the lowest in mid-gap, so the energy there isn't settled.", "These numbers aren't settled, and are only for information. The charges that came out stable are +1, 0 and −1. With the Fermi level at the valence-band top, the formation energy came out at 0.70 eV at a charge of +2 and 1.47 eV at 0. A localised carrier's energy is from an orbital of the distorted cell without it, and moves with its band edge from r²SCAN to HSE06. Counted from the valence-band top, the runs put the level (+1/0) at 0.95 eV and the level (0/−1) at 1.48 eV. In mid-gap the formation energy came out at 1.36 eV.", "At a charge of +3, where it isn't stable, the last carriers may be the band's own, which only so small a cell holds near the defect. Only the nearest neighbours are listed, so longer bonds may be left out."], "on_the_method": {"known_error": "This sort of defect wasn't checked systematically, but donors' levels deeper than 0.1 eV were 0.4 eV from measured ones on average, and anion vacancies' 0.6 eV; formation energies were 0.5 eV off for Schottky and Frenkel pairs, nearly all in halides, and a like calculation of neutral oxygen vacancies was 0.8 eV off."}}, "run_times": {"this_property": ["Our DFT code, r²SCAN single point, 2 runs (14 atoms): 13 s (24 k-points) and 21 s (72 k-points) on 4 vCPUs (AMD EPYC).", "Our DFT code, r²SCAN single point with band energies (14 atoms, 24 k-points, bands at 34 k-points): 16 s on 16 vCPUs (AMD EPYC).", "Our DFT code, r²SCAN single point with band energies, 2 runs (14 atoms, 24 k-points): 19 s (bands at 11 k-points) and 19 s (bands at 8 k-points) on 4 vCPUs (AMD EPYC).", "Our DFT code, HSE06 single point with band energies (14 atoms, 36 k-points, bands at 1 k-point): 3.0 min on 16 vCPUs (AMD EPYC).", "Our DFT code, r²SCAN single point with band energies (14 atoms, 54 k-points, bands at 4 k-points): 16 s on 4 vCPUs (AMD EPYC).", "Our DFT code, r²SCAN DFPT Γ-point phonons, permittivity and Born charges with their ground state (14 atoms, 54 k-points, further k-points of its own for the field's response): 78 s on 16 vCPUs (AMD EPYC).", "pydefect, finite-size charge corrections, 24 runs: 2 to 3 s each on 4 vCPUs, summing to 53 s.", "Its runs, timed or not, include those on the perfect crystal, and any on an element, but not those behind its hull of competing phases."]}}